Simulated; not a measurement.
{"subject": "A step of wet etching: the Si–N bond of Si(NHSiH₃)₂F–NHSiH₃, attacked in water by HF, with 3 further water molecules", "context": "The cluster is a free molecule that stands for one site of silicon nitride, with no lattice to hold it. The etchant is met in dilute HF. Clusters and etchants are crossed systematically, so this needn't be a workable etch, and one step's rate isn't a film's etch rate.", "cluster_smiles": "F[Si:1](N[SiH3])(N[SiH3])[NH:2][SiH3]", "etchant_smiles": "[FH:3]", "numbered_atoms": "1 is the centre, 2 leaves it, and 3 or an atom like it attacks. Protons on N, O, S and halogens are free to move, so the names are of the starting forms.", "total_charge": 0, "method": {"search": "A learned potential (OrbMol-v2), with a correction for the solvent that we fitted to DFT, searched at random for the complexes, intermediates and saddles, with protons passing directly or by way of the other molecules. It kept only paths on which the named etchant breaks the named bond, though a water may bind the centre too, and which leave the cluster's other bonds whole. So an attack by another of the molecules, on another bond or on a capping group may be faster. Most of that search ran on a quicker network that we taught to copy the potential, which then refined the lowest. All structures are closed shells, so no path by way of radicals, or of the solid's own electrons and holes, was searched.", "structures_and_vibrations": "B3LYP-D4 in PySCF, in a C-PCM continuum of water with SMD's radii (but at least 2 Å for metals), then converged the lowest candidates, followed each saddle downhill to both its ends by relaxations in short steps, and gave the vibrations, by differences of its forces. Its basis is def2-SVP on H to F, and def2-TZVP on heavier atoms without the main groups' f functions, with diffuse functions on N, chalcogens and halogens. Every structure, vibration and energy here is from DFT or beyond. ", "energies": "Final energies are single points by PySCF, in the def2-TZVPD basis with density fitting, in SMD's continuum of water at 25 °C, with SMD18's radii for Br and I and at least 2 Å for each metal. Elements past Kr have def2's scalar-relativistic core potentials, and there is no other relativity, no spin–orbit coupling and no counterpoise correction. The second continuum is C-PCM, with 1.2 times the van der Waals radii (1.32 Å for H, and at least 2.4 Å for metals) and no surface tensions. The values in a vacuum are on the same structures. There most ions with two or more negative charges don't bind their last electrons, which only the basis holds in. CCSD(T) is a composite estimate of its basis limit in a vacuum, with ωB97M-V's solvation energy added: Hartree–Fock in quadruple zeta, MP2's correlation extrapolated from triple and quadruple zeta (both by PySCF), and Psi4's DLPNO-CCSD(T) less its local MP2 in triple zeta, with its normal cut-offs, but for a tight one on pairs and looser ones on triples. The bases are jun-cc-pV(n+d)Z for H, B to F and Al to Cl, cc-pwCVnZ for the d block, and aug-cc-pwCVnZ less its highest diffuse shell for the heavier p block, with core potentials from Cu on. The d block's outer cores and the heavier p block's d shells are correlated, and other cores are frozen. On 14 small reactions of ours, the local approximation was 0.014 eV (0.6% of their mean size) from canonical CCSD(T) on average, and at most 0.04 eV (3%), and bound every complex a little too weakly.", "charges_and_bond_orders": "Charges, Wiberg's bond orders (both in intrinsic atomic orbitals) and frontier levels are ωB97M-V's in SMD. Atoms are numbered by their lines in that point's own structure, and angles are in degrees.", "free_energies": "A free energy adds to each method's energy the zero-point and thermal terms of a rigid rotor and harmonic oscillator, with Grimme's free-rotor entropy for soft modes, at 1 mol/L. Each state is the lowest arrangement that was found for it, with no symmetry number or entropy of conformers, so values are for one bond. Changes of conformer and of hydrogen bonds, the moves of protons away from an intermediate's centre or within the reactants' and products' complexes, and a metal's uptake of water are all taken to be fast.", "barriers_and_rates": "The barrier is the largest rise in free energy along the path, from the separate reactants, their complex, or any intermediate that is reached before that rise's top. B3LYP-D4, with estimated thermal terms, judges which minima off the path are so reached. But where such a minimum seemed deep enough to raise the barrier, and its way in lay within about 30 kJ/mol of that top, ωB97M-V at 25 °C settles it for all methods. Every method's barrier is along the path that is lowest by ωB97M-V, which needn't be its own lowest. Rates are Eyring's, with no tunnelling or recrossing. The continuum is that of pure water at 25 °C at every temperature, which is a rough stand-in for a hot or concentrated bath, and its own entropy is counted in the energy. Bringing molecules together costs a gas's entropy here, so a barrier from the separate reactants probably grows too fast with temperature, by roughly 15 kJ/mol in 100 K, and these rates give no reliable activation energy."}, "known_errors": "These calculations missed their check against measurements, in every method. On 31 measured rates of molecules in water, ωB97M-V's barriers are 13 kJ/mol (17%) off on average, which is over a hundredfold in rate. It orders 49 of 53 clearly different pairs of molecules' rates rightly, but its differences are about as far off as the measured ones are large. Against 19 etch rates of Si, Ge and their compounds, each taken as one site's barrier, it's 27 kJ/mol (30%) off, and orders only 16 of 21 clear pairs rightly, so it doesn't predict selectivities. Its 22 activation energies are 30 kJ/mol (51%) too low on average. No molecule tested an oxidation, fluoride's attack on Si, or any bond of Si or Ge but Si–O, and nothing tested HfO₂, ZrO₂, a low-k film or any III–V compound but AlN. For Si–N bonds, ωB97M-V's barriers are 38 kJ/mol (40%) too low on average against six etch rates of silicon nitride, and they wrongly make it faster than silica in dilute HF. In our own tests, three new searches in place of the one, with an earlier and less thorough way of following them up, moved 102 barriers by 4 kJ/mol (6%) on average, 13 of them by over 10, and by at most 26. Converging and vibrating the structures again in a triple-zeta basis on every atom moved 21 smaller cases' barriers by 1.2 kJ/mol (1.4%) on average, and by at most 4. The forces leave out the grid's response. Adding it, on a finer grid, moved 34 structures' free energies by 0.3 kJ/mol on average (0.4% of a typical barrier), and by at most 3.", "separate_reactants": {"about": "The zero of every level is the cluster alone at 1 mol/L, and the etchant together with its waters at 1 mol/L, each in the continuum.", "cluster": {"centre": "Si2", "centre's_charge": 1.86, "centre's_neighbours": [{"atoms": "Si2–N7", "group": "NH(Si), which leaves", "length_ang": 1.703, "bond_order": 0.79, "charge": -1.2, "hydrogen_bonds_accepted": 0}, {"atoms": "Si2–F1", "group": "F", "length_ang": 1.627, "bond_order": 0.61, "charge": -0.59, "hydrogen_bonds_accepted": 0, "angle_from_the_leaving_atom": 109}, {"atoms": "Si2–N3", "group": "NH(Si)", "length_ang": 1.703, "bond_order": 0.79, "charge": -1.2, "hydrogen_bonds_accepted": 0, "angle_from_the_leaving_atom": 111}, {"atoms": "Si2–N5", "group": "NH(Si)", "length_ang": 1.704, "bond_order": 0.79, "charge": -1.2, "hydrogen_bonds_accepted": 0, "angle_from_the_leaving_atom": 110}], "highest_filled_eV": -10.02, "lowest_empty_eV": 0.86}, "etchant_with_its_waters": {"molecules": "HF + 3 H₂O", "highest_filled_eV": -11.694}}, "mechanism": "associative: the centre takes a new group, and the bond breaks afterwards", "lowest_path_found": [{"point": "the reactants' complex", "molecules": "Si₄H₁₂N₃F + HF + 3 H₂O", "free_energy_at_25_C_kJ_per_mol": {"ωB97M-V": 30.4, "PBE0-D3(BJ)": 26.9, "r²SCAN-D4": 25.1, "LC-ωPBE-D3(BJ)": 32.8, "CCSD(T)": 34.0, "ωB97M-V in C-PCM": 34.8}, "energy_without_thermal_terms_by_ωB97M-V_kJ_per_mol": -24.9, "centre": "Si2", "centre's_charge": 1.84, "centre's_neighbours": [{"atoms": "Si2–N7", "group": "NH(Si), which leaves", "length_ang": 1.701, "bond_order": 0.81, "charge": -1.19, "hydrogen_bonds_accepted": 0}, {"atoms": "Si2–F1", "group": "F", "length_ang": 1.63, "bond_order": 0.6, "charge": -0.58, "hydrogen_bonds_accepted": 0, "angle_from_the_leaving_atom": 107}, {"atoms": "Si2–N3", "group": "NH(Si)", "length_ang": 1.702, "bond_order": 0.78, "charge": -1.21, "hydrogen_bonds_accepted": 0, "angle_from_the_leaving_atom": 117}, {"atoms": "Si2–N5", "group": "NH(Si)", "length_ang": 1.718, "bond_order": 0.78, "charge": -1.18, "hydrogen_bonds_accepted": 1, "angle_from_the_leaving_atom": 110}]}, {"point": "saddle 1", "what": "Between the two ends of its descents, Si2–F9 forms, H25 moves from F9 to O11 and H29 moves from O11 to O10.", "unstable_mode_per_cm": "52i", "that_mode_mostly_changes": ["Si2–F9"], "free_energy_at_25_C_kJ_per_mol": {"ωB97M-V": 48.0, "PBE0-D3(BJ)": 51.3, "r²SCAN-D4": 41.3, "LC-ωPBE-D3(BJ)": 52.4, "CCSD(T)": 57.2, "ωB97M-V in C-PCM": 56.0}, "energy_without_thermal_terms_by_ωB97M-V_kJ_per_mol": -8.5, "centre": "Si2", "centre's_charge": 1.84, "centre's_neighbours": [{"atoms": "Si2–N7", "group": "NH(Si), which leaves", "length_ang": 1.71, "bond_order": 0.78, "charge": -1.2, "hydrogen_bonds_accepted": 0}, {"atoms": "Si2–F1", "group": "F", "length_ang": 1.647, "bond_order": 0.57, "charge": -0.59, "hydrogen_bonds_accepted": 0, "angle_from_the_leaving_atom": 101}, {"atoms": "Si2–N3", "group": "NH(Si)", "length_ang": 1.711, "bond_order": 0.78, "charge": -1.19, "hydrogen_bonds_accepted": 0, "angle_from_the_leaving_atom": 118}, {"atoms": "Si2–N5", "group": "NH(Si)", "length_ang": 1.735, "bond_order": 0.73, "charge": -1.18, "hydrogen_bonds_accepted": 1, "angle_from_the_leaving_atom": 116}, {"atoms": "Si2–F9", "group": "FH", "length_ang": 2.493, "bond_order": 0.1, "charge": -0.56, "hydrogen_bonds_accepted": 0, "angle_from_the_leaving_atom": 78}], "other_changing_bonds": [{"atoms": "F9–H25", "length_ang": 1.089, "bond_order": 0.46}, {"atoms": "O11–H25", "length_ang": 1.269, "bond_order": 0.37}]}, {"point": "intermediate 1", "what": "an adduct", "molecules": "Si₄H₁₂N₃F₂⁻ + H₃O⁺ + 2 H₂O", "free_energy_at_25_C_kJ_per_mol": {"ωB97M-V": 32.1, "PBE0-D3(BJ)": 32.3, "r²SCAN-D4": 19.6, "LC-ωPBE-D3(BJ)": 35.8, "CCSD(T)": 40.0, "ωB97M-V in C-PCM": 43.6}, "energy_without_thermal_terms_by_ωB97M-V_kJ_per_mol": -44.1, "centre": "Si2", "centre's_charge": 1.82, "centre's_neighbours": [{"atoms": "Si2–N7", "group": "NH(Si), which leaves", "length_ang": 1.761, "bond_order": 0.71, "charge": -1.16, "hydrogen_bonds_accepted": 1}, {"atoms": "Si2–F1", "group": "F", "length_ang": 1.784, "bond_order": 0.41, "charge": -0.61, "hydrogen_bonds_accepted": 1, "angle_from_the_leaving_atom": 88}, {"atoms": "Si2–N3", "group": "NH(Si)", "length_ang": 1.786, "bond_order": 0.66, "charge": -1.13, "hydrogen_bonds_accepted": 1, "angle_from_the_leaving_atom": 120}, {"atoms": "Si2–N5", "group": "NH(Si)", "length_ang": 1.732, "bond_order": 0.76, "charge": -1.18, "hydrogen_bonds_accepted": 0, "angle_from_the_leaving_atom": 121}, {"atoms": "Si2–F9", "group": "F", "length_ang": 1.728, "bond_order": 0.47, "charge": -0.64, "hydrogen_bonds_accepted": 0, "angle_from_the_leaving_atom": 91}]}, {"point": "saddle 2", "what": "Between the two ends of its descents, H31 moves from O12 to N7.", "unstable_mode_per_cm": "506i", "that_mode_mostly_changes": ["N7–H31", "O12–H31"], "free_energy_at_25_C_kJ_per_mol": {"ωB97M-V": 28.0, "PBE0-D3(BJ)": 27.1, "r²SCAN-D4": 14.1, "LC-ωPBE-D3(BJ)": 30.7, "CCSD(T)": 35.6, "ωB97M-V in C-PCM": 38.3}, "energy_without_thermal_terms_by_ωB97M-V_kJ_per_mol": -43.0, "note": "By ωB97M-V, with the thermal terms, it lies under a neighbouring minimum, and so is no barrier from that side.", "centre": "Si2", "centre's_charge": 1.82, "centre's_neighbours": [{"atoms": "Si2–N7", "group": "NH(Si), which leaves", "length_ang": 1.805, "bond_order": 0.63, "charge": -1.09, "hydrogen_bonds_accepted": 1}, {"atoms": "Si2–F1", "group": "F", "length_ang": 1.737, "bond_order": 0.45, "charge": -0.63, "hydrogen_bonds_accepted": 0, "angle_from_the_leaving_atom": 89}, {"atoms": "Si2–N3", "group": "NH(Si)", "length_ang": 1.756, "bond_order": 0.72, "charge": -1.16, "hydrogen_bonds_accepted": 1, "angle_from_the_leaving_atom": 120}, {"atoms": "Si2–N5", "group": "NH(Si)", "length_ang": 1.729, "bond_order": 0.77, "charge": -1.18, "hydrogen_bonds_accepted": 0, "angle_from_the_leaving_atom": 118}, {"atoms": "Si2–F9", "group": "F", "length_ang": 1.763, "bond_order": 0.43, "charge": -0.62, "hydrogen_bonds_accepted": 1, "angle_from_the_leaving_atom": 89}], "other_changing_bonds": [{"atoms": "N7–H31", "length_ang": 1.411, "bond_order": 0.33}, {"atoms": "O12–H31", "length_ang": 1.137, "bond_order": 0.51}]}, {"point": "intermediate 2", "what": "an adduct", "molecules": "Si₄H₁₃N₃F₂ + 3 H₂O", "free_energy_at_25_C_kJ_per_mol": {"ωB97M-V": -10.0, "PBE0-D3(BJ)": -1.3, "r²SCAN-D4": -9.5, "LC-ωPBE-D3(BJ)": -5.1, "CCSD(T)": -6.2, "ωB97M-V in C-PCM": -1.8}, "energy_without_thermal_terms_by_ωB97M-V_kJ_per_mol": -81.4, "centre": "Si2", "centre's_charge": 1.83, "centre's_neighbours": [{"atoms": "Si2–N7", "group": "NH₂(Si), which leaves", "length_ang": 1.87, "bond_order": 0.52, "charge": -0.95, "hydrogen_bonds_accepted": 0}, {"atoms": "Si2–F1", "group": "F", "length_ang": 1.71, "bond_order": 0.49, "charge": -0.65, "hydrogen_bonds_accepted": 0, "angle_from_the_leaving_atom": 88}, {"atoms": "Si2–N3", "group": "NH(Si)", "length_ang": 1.724, "bond_order": 0.78, "charge": -1.17, "hydrogen_bonds_accepted": 0, "angle_from_the_leaving_atom": 115}, {"atoms": "Si2–N5", "group": "NH(Si)", "length_ang": 1.737, "bond_order": 0.76, "charge": -1.16, "hydrogen_bonds_accepted": 1, "angle_from_the_leaving_atom": 116}, {"atoms": "Si2–F9", "group": "F", "length_ang": 1.736, "bond_order": 0.44, "charge": -0.63, "hydrogen_bonds_accepted": 0, "angle_from_the_leaving_atom": 87}]}, {"point": "saddle 3", "what": "Between the two ends of its descents, Si2–N7 breaks.", "unstable_mode_per_cm": "32i", "that_mode_mostly_changes": ["Si2–N7"], "free_energy_at_25_C_kJ_per_mol": {"ωB97M-V": 1.9, "PBE0-D3(BJ)": 10.7, "r²SCAN-D4": 1.4, "LC-ωPBE-D3(BJ)": 12.7, "CCSD(T)": 3.5, "ωB97M-V in C-PCM": 2.9}, "energy_without_thermal_terms_by_ωB97M-V_kJ_per_mol": -51.8, "centre": "Si2", "centre's_charge": 1.93, "centre's_neighbours": [{"atoms": "Si2–N7", "group": "NH₂(Si), which leaves", "length_ang": 3.044, "bond_order": 0.06, "charge": -1.03, "hydrogen_bonds_accepted": 0}, {"atoms": "Si2–F1", "group": "F", "length_ang": 1.623, "bond_order": 0.61, "charge": -0.58, "hydrogen_bonds_accepted": 0, "angle_from_the_leaving_atom": 176}, {"atoms": "Si2–N3", "group": "NH(Si)", "length_ang": 1.706, "bond_order": 0.78, "charge": -1.19, "hydrogen_bonds_accepted": 1, "angle_from_the_leaving_atom": 76}, {"atoms": "Si2–N5", "group": "NH(Si)", "length_ang": 1.685, "bond_order": 0.83, "charge": -1.2, "hydrogen_bonds_accepted": 0, "angle_from_the_leaving_atom": 78}, {"atoms": "Si2–F9", "group": "F", "length_ang": 1.613, "bond_order": 0.63, "charge": -0.57, "hydrogen_bonds_accepted": 0, "angle_from_the_leaving_atom": 76}]}, {"point": "the products' complex", "molecules": "Si₃H₉N₂OF₂⁻ + SiH₆N⁺ + 2 H₂O", "free_energy_at_25_C_kJ_per_mol": {"ωB97M-V": -26.5, "PBE0-D3(BJ)": -16.2, "r²SCAN-D4": -30.3, "LC-ωPBE-D3(BJ)": -17.6, "CCSD(T)": -22.9, "ωB97M-V in C-PCM": -19.8}, "energy_without_thermal_terms_by_ωB97M-V_kJ_per_mol": -103.2, "centre": "Si2", "centre's_charge": 1.86, "centre's_neighbours": [{"atoms": "Si2–N7", "group": "NH₃(Si), which leaves", "length_ang": 4.034, "bond_order": 0, "charge": -0.79, "hydrogen_bonds_accepted": 0}, {"atoms": "Si2–F1", "group": "F", "length_ang": 1.745, "bond_order": 0.45, "charge": -0.63, "hydrogen_bonds_accepted": 1}, {"atoms": "Si2–N3", "group": "NH(Si)", "length_ang": 1.733, "bond_order": 0.75, "charge": -1.19, "hydrogen_bonds_accepted": 0}, {"atoms": "Si2–N5", "group": "NH(Si)", "length_ang": 1.751, "bond_order": 0.71, "charge": -1.17, "hydrogen_bonds_accepted": 1}, {"atoms": "Si2–F9", "group": "F", "length_ang": 1.751, "bond_order": 0.44, "charge": -0.64, "hydrogen_bonds_accepted": 0}, {"atoms": "Si2–O12", "group": "OH", "length_ang": 1.698, "bond_order": 0.66, "charge": -0.88, "hydrogen_bonds_accepted": 1}]}], "barrier": {"at_25_C_kJ_per_mol": {"ωB97M-V": 48.0, "PBE0-D3(BJ)": 51.3, "r²SCAN-D4": 41.3, "LC-ωPBE-D3(BJ)": 52.4, "CCSD(T)": 57.2, "ωB97M-V in C-PCM": 56.0}, "range_over_the_methods_kJ_per_mol": 15.9, "that_range_as_percent_of_ωB97M-V's_barrier": 33, "by_ωB97M-V_it_runs": "from the separate reactants to saddle 1", "its_parts_by_ωB97M-V_kJ_per_mol": {"energy_in_a_vacuum": -12.6, "the_continuum": 4.1, "zero_point_energy": 3.3, "thermal_enthalpy": -0.7, "minus_T_times_entropy": 53.9}, "the_same_rise_by_the_structures'_B3LYP-D4_kJ_per_mol": 56.7}, "rates": [{"celsius": 25, "barrier_by_ωB97M-V_kJ_per_mol": 48.0, "log10_of_the_rate_per_second_with_1_mol_per_L_of_etchant": {"ωB97M-V": 4.4, "PBE0-D3(BJ)": 3.8, "r²SCAN-D4": 5.5, "LC-ωPBE-D3(BJ)": 3.6, "CCSD(T)": 2.8, "ωB97M-V in C-PCM": 3.0}, "log10_of_the_dilute_rate_constant_from_the_separate_reactants_by_ωB97M-V_L_per_mol_s": 4.4}, {"celsius": 80, "barrier_by_ωB97M-V_kJ_per_mol": 58.4, "log10_of_the_rate_per_second_with_1_mol_per_L_of_etchant": {"ωB97M-V": 4.2, "PBE0-D3(BJ)": 3.7, "r²SCAN-D4": 5.2, "LC-ωPBE-D3(BJ)": 3.6, "CCSD(T)": 2.9, "ωB97M-V in C-PCM": 3.0}}], "net_reaction": {"about": "That bond's reaction with the neutral reagent, between separate molecules in the continuum with no explicit water, each at 1 mol/L but for water, which is pure. Against eight measured equilibria, ωB97M-V's net reactions are 28 kJ/mol (109%) too favourable for the four in which HF replaces a borate's OH, and 6 (47%) off on average for the rest. Against the NBS tables (Wagman et al., J. Phys. Chem. Ref. Data 11, Suppl. 2, 1982), ωB97M-V in SMD hydrates a lone HF 14 kJ/mol (43%) too weakly, and a water 4 kJ/mol (16%) too strongly, which by itself makes the side with HF too high.", "smiles": "F + F[Si](N[SiH3])(N[SiH3])N[SiH3] >> F[Si](F)(N[SiH3])N[SiH3] + N[SiH3]", "free_energy_at_25_C_kJ_per_mol": {"ωB97M-V": -67.5, "PBE0-D3(BJ)": -61.6, "r²SCAN-D4": -72.6, "LC-ωPBE-D3(BJ)": -59.2, "CCSD(T)": -67.9, "ωB97M-V in C-PCM": -68.1}, "energy_without_thermal_terms_by_ωB97M-V_kJ_per_mol": -60.4}, "other_saddles_or_held_points": {"about": "These are the structures' own B3LYP-D4 energies, with no thermal terms, above the reactants' complex. None is on the paths above.", "list": [{"between": ["intermediate 1", "an adduct"], "is_a_saddle": true, "energy_kJ_per_mol": -8.0, "changing_bonds_ang": ["N–H 1.42", "O–H 1.13"]}, {"between": ["the products' complex", "an adduct"], "is_a_saddle": true, "energy_kJ_per_mol": -8.0, "changing_bonds_ang": ["Si–N 2.69"]}, {"between": ["an adduct", "an adduct"], "is_a_saddle": true, "energy_kJ_per_mol": 9.5, "changing_bonds_ang": ["N–H 1.34", "F–H 1.35", "O–H 1.18", "O–H 1.07"]}, {"between": ["an adduct", "an adduct"], "is_a_saddle": true, "energy_kJ_per_mol": 10.8, "changing_bonds_ang": ["N–H 1.27", "F–H 1.38", "O–H 1.05", "O–H 1.25"]}, {"between": ["an adduct", "an adduct"], "is_a_saddle": true, "energy_kJ_per_mol": 11.3, "changing_bonds_ang": ["Si–F 2.67"]}, {"between": ["the reactants' complex", "an adduct"], "is_a_saddle": true, "energy_kJ_per_mol": 21.7, "changing_bonds_ang": ["Si–O 2.85"]}, {"between": ["the reactants' complex", "an adduct"], "is_a_saddle": true, "energy_kJ_per_mol": 24.5, "changing_bonds_ang": ["Si–O 2.51"]}]}, "starts_in_the_search": 9182, "series": ["SiF–NHSiH₃, with F or NHSiH₃ on the centre, in which what changes is the number of NHSiH₃ groups on the centre", "Si(NHSiH₃)₂F–NHSiH₃ with each etchant"], "structures_ang": {"the separate cluster": ["F 2.335 0.497 1.567", "Si 1.005 0.212 0.675", "N 0.763 -1.472 0.594", "Si -0.725 -2.318 0.884", "N 1.253 0.856 -0.883", "Si 0.947 0.055 -2.392", "N -0.323 0.971 1.425", "Si -1.495 1.994 0.653", "H 1.566 -2.056 0.354", "H -1.124 -2.294 2.315", "H -0.524 -3.727 0.468", "H -1.836 -1.725 0.099", "H 1.613 1.810 -0.951", "H 1.922 -1.033 -2.667", "H 1.054 1.072 -3.465", "H -0.410 -0.544 -2.410", "H -0.460 0.817 2.426", "H -0.924 3.302 0.241", "H -2.584 2.236 1.629", "H -2.053 1.347 -0.560"], "the reactants' complex": ["F -2.192 -1.651 -1.079", "Si -0.975 -0.918 -0.280", "N 0.044 -0.406 -1.544", "Si -0.112 -0.612 -3.256", "N -0.123 -2.042 0.702", "Si 1.029 -3.194 0.053", "N -1.674 0.284 0.699", "Si -2.807 1.509 0.228", "F 0.196 1.433 3.105", "O 2.159 1.274 -0.143", "O 1.655 -0.165 2.078", "O 0.707 3.260 1.064", "H 0.827 0.188 -1.242", "H -0.331 -2.039 -3.604", "H -1.247 0.161 -3.827", "H 1.145 -0.138 -3.884", "H -0.623 -2.372 1.532", "H 2.310 -2.515 -0.252", "H 0.535 -3.837 -1.190", "H 1.245 -4.227 1.092", "H -1.271 0.392 1.633", "H -3.194 1.238 -1.176", "H -4.018 1.493 1.089", "H -2.217 2.871 0.314", "H 0.833 0.721 2.687", "H 1.681 2.076 0.188", "H 3.046 1.577 -0.392", "H 1.076 -0.874 1.710", "H 1.989 0.316 1.272", "H 0.419 2.716 1.826", "H -0.112 3.483 0.596"], "saddle 1": ["F -2.149 -0.169 -1.383", "Si -1.099 0.281 -0.196", "N 0.218 0.808 -1.152", "Si 0.435 0.612 -2.856", "N -0.882 -1.231 0.626", "Si -0.467 -1.560 2.289", "N -2.026 1.465 0.619", "Si -3.618 2.020 0.236", "F 0.456 0.974 1.626", "O 3.425 -0.829 -0.521", "O 2.799 0.801 1.422", "O 1.320 -2.516 -0.766", "H 0.996 1.246 -0.665", "H 0.267 -0.803 -3.278", "H -0.522 1.421 -3.656", "H 1.814 1.052 -3.182", "H -1.556 -1.918 0.278", "H 0.997 -1.564 2.514", "H -0.965 -2.936 2.552", "H -1.112 -0.649 3.265", "H -1.586 1.898 1.429", "H -3.977 3.064 1.228", "H -3.699 2.605 -1.128", "H -4.629 0.932 0.301", "H 1.538 0.878 1.540", "H 2.657 -1.443 -0.672", "H 3.536 -0.344 -1.352", "H 3.180 0.427 2.233", "H 3.046 0.167 0.671", "H 1.043 -2.635 -1.688", "H 0.563 -2.053 -0.333"], "intermediate 1": ["F -0.073 1.354 -0.197", "Si -0.866 -0.123 0.413", "N 0.602 -0.469 1.371", "Si 0.577 -1.626 2.687", "N -2.095 0.861 1.133", "Si -2.175 2.580 1.210", "N -0.995 -0.678 -1.254", "Si -1.062 0.386 -2.630", "F -1.578 -1.593 0.980", "O 2.600 -0.976 -0.274", "O 1.243 -2.258 -2.015", "O 2.505 1.477 -1.076", "H 1.063 0.403 1.645", "H 1.842 -1.430 3.443", "H 0.560 -3.010 2.163", "H -0.548 -1.442 3.635", "H -2.827 0.359 1.633", "H -3.378 2.928 2.014", "H -0.997 3.199 1.876", "H -2.319 3.236 -0.116", "H 2.181 -1.548 -1.018", "H 0.283 0.878 -3.010", "H -1.953 1.561 -2.446", "H -1.596 -0.413 -3.765", "H 0.413 -1.778 -1.742", "H 1.810 -0.855 0.411", "H 2.707 -0.032 -0.647", "H -1.627 -1.476 -1.339", "H 1.095 -3.188 -1.779", "H 3.031 2.087 -0.536", "H 1.577 1.585 -0.769"], "saddle 2": ["F 1.153 -0.571 1.654", "Si -0.258 -0.302 0.678", "N 0.018 1.432 0.732", "Si -1.228 2.620 0.484", "N -1.254 -1.115 1.834", "Si -0.791 -1.736 3.374", "N 0.492 -1.285 -0.638", "Si 1.839 -2.374 -0.292", "F -1.640 -0.021 -0.380", "O 1.998 2.173 -1.225", "O -1.484 0.660 -3.030", "O 1.070 0.195 -2.626", "H 0.679 1.692 1.467", "H -2.506 2.308 1.177", "H -0.715 3.903 1.033", "H -1.517 2.820 -0.955", "H -2.243 -1.184 1.605", "H -2.023 -2.261 4.023", "H -0.210 -0.706 4.276", "H 0.188 -2.851 3.296", "H -0.248 -1.782 -1.145", "H 3.080 -1.595 -0.095", "H 1.592 -3.262 0.866", "H 2.000 -3.223 -1.501", "H -1.693 0.400 -2.106", "H 1.331 1.976 -0.518", "H 1.812 3.080 -1.514", "H -1.920 -0.002 -3.589", "H 0.139 0.432 -2.933", "H 1.473 1.036 -2.232", "H 0.866 -0.459 -1.719"], "intermediate 2": ["F 0.328 -2.115 0.277", "Si 0.656 -0.446 0.444", "N 2.361 -0.695 0.394", "Si 3.610 0.486 0.584", "N -0.383 -0.307 1.829", "Si -0.463 1.067 2.892", "N -0.152 -0.189 -1.223", "Si 0.956 -0.216 -2.653", "F 0.913 1.271 0.479", "O -2.067 1.991 -0.962", "O -3.078 -0.139 0.511", "O -2.445 -1.958 -1.550", "H 2.670 -1.664 0.341", "H 3.650 1.483 -0.516", "H 3.520 1.235 1.863", "H 4.903 -0.250 0.577", "H -0.659 -1.195 2.248", "H -1.271 0.648 4.069", "H 0.860 1.523 3.387", "H -1.143 2.221 2.255", "H -0.885 -0.913 -1.364", "H 1.927 0.880 -2.490", "H 0.107 -0.007 -3.845", "H 1.601 -1.542 -2.685", "H -1.762 2.661 -0.332", "H -0.679 0.711 -1.207", "H -2.540 1.324 -0.409", "H -2.238 -0.224 1.011", "H -2.995 -0.818 -0.192", "H -2.921 -1.920 -2.395", "H -2.384 -2.903 -1.338"], "saddle 3": ["F -0.163 1.940 -2.152", "Si 0.023 0.484 -1.461", "N -1.577 -0.028 -1.163", "Si -3.040 0.431 -2.016", "N 1.063 0.754 -0.163", "Si 1.828 2.230 0.350", "N 0.354 -2.328 -0.342", "Si 1.704 -3.011 -1.191", "F 0.712 -0.342 -2.663", "O -2.123 1.325 1.458", "O 1.321 -1.082 2.251", "O -0.198 0.901 3.374", "H -1.617 -0.970 -0.767", "H -3.254 1.888 -1.868", "H -4.154 -0.319 -1.393", "H -2.980 0.109 -3.464", "H 1.155 -0.003 0.526", "H 2.524 2.876 -0.789", "H 2.808 1.873 1.403", "H 0.863 3.213 0.908", "H -0.510 -2.871 -0.388", "H 1.290 -3.298 -2.585", "H 2.221 -4.282 -0.606", "H 2.817 -2.031 -1.171", "H 0.535 -2.078 0.636", "H -2.177 2.264 1.224", "H -1.904 0.873 0.616", "H 0.828 -0.361 2.716", "H 2.241 -0.991 2.538", "H -0.873 1.097 2.678", "H 0.281 1.734 3.503"], "the products' complex": ["F -0.013 0.870 1.304", "Si -0.676 -0.686 0.873", "N -1.791 -0.623 2.198", "Si -2.945 -1.817 2.655", "N -1.066 -0.107 -0.733", "Si -2.173 -0.881 -1.820", "N 2.066 2.160 0.061", "Si 1.692 3.052 -1.496", "F -1.298 -2.263 0.433", "O 1.412 -0.297 -2.351", "O 3.082 -0.425 -0.080", "O 0.862 -1.362 1.123", "H -1.759 0.213 2.778", "H -2.339 -3.125 3.024", "H -3.972 -2.090 1.615", "H -3.655 -1.302 3.858", "H -1.020 0.906 -0.840", "H -3.487 -1.225 -1.217", "H -2.428 0.078 -2.929", "H -1.605 -2.117 -2.414", "H 2.140 -0.431 -1.714", "H 0.382 2.564 -1.954", "H 1.654 4.478 -1.121", "H 2.794 2.749 -2.426", "H 2.608 1.268 -0.073", "H 2.608 2.733 0.720", "H 0.610 -0.264 -1.783", "H 1.209 1.844 0.568", "H 3.906 -0.760 0.305", "H 0.865 -2.321 0.989", "H 2.336 -0.816 0.447"]}, "run_times": ["search by a learned potential (OrbMol-v2) plus a model of solvation (31 atoms): 854 s on 32 vCPUs (AMD EPYC).", "convergence of saddles, with the descents to their ends, by B3LYP-D4 in C-PCM water, in PySCF, 10 runs (31 atoms): 268 to 916 s each on 16 vCPUs (AMD EPYC).", "relaxation of the lowest candidates by B3LYP-D4 in C-PCM water, in PySCF, 5 runs (31 atoms): 386 to 666 s each on 16 vCPUs (AMD EPYC, Intel Xeon).", "vibrations by B3LYP-D4 in C-PCM water, in PySCF, 7 runs (31 atoms): 683 to 1,770 s each on 32 vCPUs (AMD EPYC, Intel Xeon).", "search by a learned potential (OrbMol-v2) plus a model of solvation, 3 runs (11 to 20 atoms): 138 to 238 s each on 16 vCPUs (AMD EPYC, Intel Xeon).", "relaxation of the lowest candidates by B3LYP-D4 in C-PCM water, in PySCF (20 atoms): 279 s on 8 vCPUs (AMD EPYC).", "vibrations by B3LYP-D4 in C-PCM water, in PySCF, 2 runs (15 to 20 atoms): 170 to 279 s each on 16 vCPUs (AMD EPYC).", "relaxation of the lowest candidates by B3LYP-D4 in C-PCM water, in PySCF, 4 runs (2 to 15 atoms): 12 to 218 s each on 4 vCPUs (AMD EPYC).", "vibrations by B3LYP-D4 in C-PCM water, in PySCF, 3 runs (2 to 11 atoms): 7 to 113 s each on 4 vCPUs (AMD EPYC).", "search by a learned potential (OrbMol-v2) plus a model of solvation, 2 runs (2 to 7 atoms): 11 to 22 s each on 4 vCPUs (AMD EPYC).", "def2-TZVPD single points in PySCF, in four functionals in SMD water, and in ωB97M-V also in C-PCM and a vacuum, 7 runs (31 atoms): 596 to 756 s each on 8 vCPUs (AMD EPYC, Intel Xeon).", "def2-TZVPD single points in PySCF, in four functionals in SMD water, and in ωB97M-V also in C-PCM and a vacuum, 5 runs (2 to 20 atoms): 11 to 386 s each on 4 vCPUs (AMD EPYC)."]}